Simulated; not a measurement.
{"formula": "CsGdCdSe3", "space_group": "Cmcm", "property": "relaxed structure and ground state", "method": {"name": "r²SCANh", "program": "dft", "in_general": "The crystal is relaxed with density functional theory in a plane-wave PAW code, using r²SCANh, a hybrid of r²SCAN with a tenth of exact exchange, with spin. DFT starts from a learned potential's guess (PET-MAD or PET-OMat) where that lies near the starting structure, and from the starting structure too where the guess goes far. A few collinear magnetic orders are tried wherever a moment survives, and the relaxation keeps the starting symmetry unless such an order lowers it. All this is at 0 K, for perfectly ordered crystals, without zero-point energy, spin–orbit coupling, a Hubbard U or long-range dispersion forces. Here r²SCAN relaxes each crystal first and searches its magnetic orders. r²SCANh then relaxes it again on a coarser k-mesh, and its energy is corrected to the usual mesh by the change that r²SCAN shows between the two. That leaves an error of about 2 meV per atom in an insulator, and up to 20 in a metal. Where both functionals give a crystal no moments and a gap of over 0.15 eV, and r²SCAN shows that the coarser mesh displaces its structure, that is corrected in the same way."}, "caution": "Some of these results are doubtful; see the notes after them.", "values": {"volume_Å3_per_atom": 32.53, "density_g_per_cm3": 5.44, "formation_energy_eV_per_atom": -1.634, "band_gap_eV": 3.23, "magnetic_order": "antiferromagnetic", "net_spin_moment_μB_per_formula_unit": 0.0, "largest_atomic_spin_moment_μB": 7.02}, "structure": {"cell": {"a": 4.314, "b": 16.075, "c": 11.26}, "sites": [["Cs", "4c", 0, 0.2578, 0.25], ["Gd", "4a", 0, 0, 0], ["Cd", "4c", 0, 0.541, 0.25], ["Se", "4c", 0, 0.9413, 0.25], ["Se", "8f", 0, 0.381, 0.5482]], "relaxed_in": "r²SCANh", "starting_structure": "a measured one from the Crystallography Open Database", "before_relaxation": {"space_group": "Cmcm", "cell": {"a": 4.278, "b": 15.832, "c": 11.155}, "sites": [["Cs", "4c", 0, 0.2577, 0.25], ["Gd", "4a", 0, 0, 0], ["Cd", "4c", 0, 0.5417, 0.25], ["Se", "4c", 0, 0.9404, 0.25], ["Se", "8f", 0, 0.3786, 0.5471]]}}, "measured": ["Measured at 153 K: a = 4.278 Å, b = 15.832 Å and c = 11.155 Å (Mitchell et al., Inorganic Chemistry, 2003; COD 4313792). The relaxed volume is 3.4% larger. In the measured cell, the relaxed fractional coordinates put every atom within 0.04 Å of its measured place."], "notes_on_the_results": {"notes": ["Relaxed CsGdCdSe₃: space group Cmcm, 12 atoms in the primitive cell, 32.53 Å³ per atom, 5.44 g/cm³", "Neighbours: Cs has 8 Se (2 at 3.65, 4 at 3.85 and 2 at 3.90 Å). Gd has 6 Se (4 at 2.93 and 2 at 2.97 Å) [GdSe₆ octahedron, angles 85 to 95°]. Cd has 4 Se (2 at 2.60 and 2 at 2.69 Å) [CdSe₄ tetrahedron, angles 107 to 122°]. Se1 has 2 Cd at 2.69 Å (107° apart), 2 Gd at 2.97 Å and 2 Cs at 3.65 Å. Se2 has 1 Cd at 2.60 Å, 2 Gd at 2.93 Å and 3 Cs (2 at 3.85 and 1 at 3.90 Å). The shortest Gd–Cd distance is 3.61 Å.", "Formation energy: −1.634 eV per atom, from bcc Cs (space group Im-3m), ferromagnetic hcp Gd (space group P6_3/mmc), hcp Cd (space group P6_3/mmc) and trigonal Se (space group P3_121).", "Magnetism: antiferromagnetic, with no net moment. Spins are opposed in all of the Gd–Gd pairs at 4.31 Å and in all at 5.63 Å. The spins form alternating (112) layers, 3.3 Å apart. The pairs that Se bridges at over 140° are Gd–Se–Gd at 5.63 Å (143°), all opposed. The moments within atomic spheres, whose radii are about 0.4 of each atom's shortest bond and so grow with it, are Gd ±7.02 μB. r²SCAN searched the magnetic orders from nine collinear starts, and its best with opposed spins was then relaxed in r²SCANh, as were parallel spins. In r²SCANh it lies 2.2 meV per Gd below them. In r²SCAN itself, the best order with opposed spins lies 2.1 meV per Gd below parallel spins.", "r²SCAN had relaxed the crystal to 32.55 Å³ per atom.", "Band gap (r²SCANh): 3.23 eV on the run's own k-mesh. The search for edges between its points didn't find this state of the orbitals again, so the gap may be smaller."], "on_the_method": {"caveats": ["The search for edges between its points didn't find this state of the orbitals again, so the gap may be smaller."]}}, "run_times": {"this_calculation": ["r²SCAN single point, 15 runs (spin-polarised): from 12 s (12 atoms, 20 k-points, light settings) to 44 s (24 atoms, 10 k-points, light settings) on 4 vCPUs (AMD EPYC), summing to 6.0 min.", "r²SCAN single point, 5 runs (spin-polarised): from 10 s (12 atoms, 120 k-points) to 80 s (24 atoms, 72 k-points) on 16 vCPUs, summing to 2.8 min.", "r²SCAN relaxation (12 atoms, 24 k-points, spin-polarised, 5 steps): 12 s on 16 vCPUs (AMD EPYC).", "r²SCANh single point (24 atoms, 8 k-points, spin-polarised): 1.7 min on 32 vCPUs (AMD EPYC).", "r²SCANh single point (12 atoms, 16 k-points, spin-polarised): 36 s on 16 vCPUs (AMD EPYC).", "PBEsol+U single point, 2 runs (spin-polarised): 8 s (12 atoms, 10 k-points) and 13 s (24 atoms, 4 k-points) on 4 vCPUs (AMD EPYC).", "r²SCANh single point (24 atoms, 8 k-points, spin-polarised): 4.8 min on 32 vCPUs (AMD EPYC).", "r²SCANh single point (12 atoms, 16 k-points, spin-polarised): 3.9 min on 16 vCPUs (Intel Xeon).", "r²SCANh relaxation (24 atoms, 8 k-points, spin-polarised, 4 steps): 3.8 min on 32 vCPUs (Intel Xeon).", "r²SCANh relaxation (12 atoms, 16 k-points, spin-polarised, 4 steps): 2.6 min on 16 vCPUs (AMD EPYC).", "r²SCAN single point with band energies, 2 runs (24 atoms, 60 k-points, spin-polarised): 67 s (bands at 35 k-points) and 71 s (bands at 63 k-points) on 16 vCPUs (AMD EPYC).", "r²SCANh single point with band energies (24 atoms, 8 k-points, bands at 3 k-points, spin-polarised): 68 s on 32 vCPUs (AMD EPYC).", "Together these used 9.8 vCPU-hours."]}}